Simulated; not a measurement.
{"formula": "TcSO6F", "space_group": "P2_1/c", "property": "electric field gradients and quadrupole couplings", "method": {"name": "r²SCAN+rVV10", "program": "dft", "known_error": "In our tests on 74 crystals, 83 quadrupole couplings of various elements lay typically 10% from the measured ones, and within 25% four times in five, though small ones can be far off."}, "notes": ["The gradients are for atoms at rest. Vzz is the tensor's principal value of largest size. A coupling is the size of eQVzz/h, for the isotope's tabulated quadrupole moment Q (Stone, IAEA, INDC(NDS)-0833, 2021). A site's number counts its element's sites in the structure's order.", "The remaining notes are on the crystal's structure and ground state.", "The gap in r²SCAN+rVV10 is typically 20 to 30% too narrow, by our tests."], "values": {"sites": {"Tc": {"Vzz_1e21_V_per_m2": 8.79, "asymmetry": 0.18, "isotope": "99Tc", "quadrupole_coupling_size_MHz": 27.4, "highest_NQR_line_MHz": 4.56}, "S": {"Vzz_1e21_V_per_m2": 7.22, "asymmetry": 0.06, "isotope": "33S", "quadrupole_coupling_size_MHz": 12.1, "highest_NQR_line_MHz": 6.06}, "O1": {"Vzz_1e21_V_per_m2": -4.24, "asymmetry": 0.67, "Vzz_axis": "at 89° to its shortest bond (to Tc)", "isotope": "17O", "quadrupole_coupling_size_MHz": 2.62, "highest_NQR_line_MHz": 0.733}, "O2": {"Vzz_1e21_V_per_m2": -4.1, "asymmetry": 0.67, "Vzz_axis": "at 89° to its shortest bond (to Tc)", "isotope": "17O", "quadrupole_coupling_size_MHz": 2.54, "highest_NQR_line_MHz": 0.71}, "O3": {"Vzz_1e21_V_per_m2": -4.28, "asymmetry": 0.79, "Vzz_axis": "at 89° to its shortest bond (to Tc)", "isotope": "17O", "quadrupole_coupling_size_MHz": 2.65, "highest_NQR_line_MHz": 0.726}, "O4": {"Vzz_1e21_V_per_m2": 14.0, "asymmetry": 0.07, "Vzz_axis": "towards a neighbouring S", "isotope": "17O", "quadrupole_coupling_size_MHz": 8.67, "highest_NQR_line_MHz": 2.6}, "O5": {"Vzz_1e21_V_per_m2": 14.1, "asymmetry": 0.26, "Vzz_axis": "towards a neighbouring S", "isotope": "17O", "quadrupole_coupling_size_MHz": 8.74, "highest_NQR_line_MHz": 2.59}, "O6": {"Vzz_1e21_V_per_m2": 13.8, "asymmetry": 0.24, "Vzz_axis": "towards a neighbouring S", "isotope": "17O", "quadrupole_coupling_size_MHz": 8.56, "highest_NQR_line_MHz": 2.54}, "F": {"Vzz_1e21_V_per_m2": 25.1, "asymmetry": 0.03}}}, "structure": {"cell": {"a": 6.812, "b": 7.949, "c": 8.811, "beta": 97.99}, "sites": [["Tc", "4e", 0.2358, 0.1567, 0.1562], ["S", "4e", 0.4023, 0.7315, 0.5634], ["O", "4e", 0.0615, 0.1026, 0.2633], ["O", "4e", 0.1392, 0.1177, 0.974], ["O", "4e", 0.2531, 0.1337, 0.6681], ["O", "4e", 0.3377, 0.6129, 0.6713], ["O", "4e", 0.4626, 0.141, 0.3647], ["O", "4e", 0.4611, 0.6564, 0.427], ["F", "4e", 0.2148, 0.668, 0.0014]], "relaxed_in": "r²SCAN+rVV10", "starting_structure": "a calculated one from the Materials Project"}, "ground_state": {"method": "r²SCAN+rVV10", "program": "dft", "energy_above_hull_meV_per_atom": 0, "magnetic_order": "none"}, "notes_on_the_results": {"notes": ["By Löwdin's projections, O4's p orbital along the axis of Vzz holds 1.45 electrons, and the two across it 1.76 each on average; O5's p orbital along the axis of Vzz holds 1.44 electrons, and the two across it 1.76 each on average; O6's p orbital along the axis of Vzz holds 1.45 electrons, and the two across it 1.77 each on average. These counts move charge from anions to cations, so they compare only between sites with like neighbours, and to about 0.03 electron. In our tests such counts followed large changes of a gradient, but not always those of about 10%."]}, "run_times": {"this_property": ["r²SCAN+rVV10 single point with electric field gradients (36 atoms, 90 k-points): 44 s on 16 vCPUs (AMD EPYC).", "r²SCAN+rVV10 single point (36 atoms, 90 k-points): 42 s on 16 vCPUs (AMD EPYC).", "Together these used 23 vCPU-minutes."]}}